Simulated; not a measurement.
{"formula": "PbIn2I2Br2", "space_group": "C2/m", "property": "band gap", "method": {"name": "HSE06, without phonons or spin–orbit coupling, but for the values that name the coupling", "program": "dft", "known_error": "In our tests on ten halides of Tl or Pb, HSE06 without spin–orbit coupling missed the measured gap by 0.3 eV on average, either way."}, "notes": ["HSE06's band edges were sought on its k-mesh, at points where the ground state's bands lie at or near their edges, and where its own levels pointed to a narrower gap. So a place that symmetry doesn't fix is usually taken from those bands, and is only rough.", "The change that spin–orbit coupling makes to the gap is from HSE06 made self-consistent with it.", "In our tests on five halides of Tl or Pb, HSE06's gap with the coupling was 0.4 to 1.0 eV narrower than the measured one.", "Coordinates of k are in the reciprocal axes of the conventional cell."], "structure": {"cell": {"a": 15.891, "b": 4.448, "c": 7.974, "beta": 112.04}, "sites": [["Pb", "2a", 0, 0, 0], ["In", "4i", 0.129, 0, 0.5661], ["I", "4i", 0.2141, 0, 0.2324], ["Br", "4i", 0.4821, 0, 0.2426]], "relaxed_in": "r²SCAN+rVV10", "starting_structure": "a calculated one from the Alexandria database"}, "values": {"band_gap_eV": 1.95, "gap_type": "indirect", "valence_top_at": "near k = (0.22, 0.09, 0.31)", "conduction_bottom_at": "Γ", "least_direct_gap_eV": 2.04, "least_direct_gap_at": "near k = (0.26, 0, 0.22)", "band_gap_with_spin_orbit_eV": 1.72, "least_direct_gap_with_spin_orbit_eV": 1.76}, "ground_state": {"method": "r²SCAN+rVV10", "program": "dft", "energy_above_hull_meV_per_atom": 48, "band_gap_eV": 1.65, "band_gap_with_spin_orbit_eV": 1.44, "magnetic_order": "none"}, "run_times": {"this_property": ["HSE06 single point with band energies, 2 runs (7 atoms): 15 s (16 k-points, bands at 3 k-points) and 19 s (36 k-points, bands at 7 k-points) on 16 vCPUs (Intel Xeon).", "HSE06+SOC single point with band energies (7 atoms, 16 k-points, bands at 3 k-points): 94 s on 16 vCPUs (Intel Xeon).", "Together these used 34 vCPU-minutes."]}}